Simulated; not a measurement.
{"material": "amorphous Sn₄₇Ga₄₅Zn₈ oxide", "nominal_atomic_percent": {"Ga": 16.7, "O": 62.89, "Sn": 17.44, "Zn": 2.97}, "how_its_cells_were_made": "The learned potential PET-MAD-S 1.6 cooled 6 melts of about 98 atoms (starting temperature 3200 to 3800 K) at 71 to 220 K/ps, with its pressure corrected to DFT's, to 45% of their starting temperature, and then to 300 K in a few ps. VASP, in r²SCAN+rVV10 without spin, then relaxed each glass's atoms and volume at 0 K. Springs kept the hot anions from pairing. So fast a quench leaves more disorder than a real glass has, and the composition may really crystallise or unmix.", "cell": "Number 3 of 6. One cell's values scatter about the glass's.", "atoms_in_the_cell": {"Ga": 16, "O": 61, "Sn": 17, "Zn": 3}, "structure": {"method": "A learned potential's quench, last relaxed in r²SCAN+rVV10 by our DFT code.", "cubic_cell_side_angstrom": 10.619, "positions_angstrom": {"Ga": [[0.13, 9.92, 7.95], [6.38, 9.89, 4.97], [9.77, 9.63, 5.26], [9.16, 2.7, 1.29], [8.9, 2.06, 4.59], [5.96, 6.21, 1.75], [4.11, 7.35, 5.5], [6.97, 0.79, 2.27], [6.23, 4.55, 4.57], [2.77, 6.11, 1.86], [8.97, 1.89, 8.14], [9.37, 5.55, 1.51], [0.51, 4.29, 3.17], [9.41, 0.05, 0.07], [3.28, 7.01, 8.7], [4.68, 8.97, 2.77]], "O": [[8.02, 3.83, 4.9], [3.59, 2.75, 10.3], [8.01, 6.64, 5.76], [9.68, 2.12, 6.44], [6.26, 4.03, 6.65], [9.62, 5.86, 10.28], [8.79, 3.77, 8.37], [8.19, 2.05, 2.78], [1.75, 7.01, 0.43], [4.1, 5.38, 8.65], [3.18, 7.68, 2.67], [4.3, 2.55, 7.48], [6.78, 6.39, 0.09], [8.63, 7.32, 1.89], [10.01, 0.61, 8.99], [4.19, 7.82, 7.3], [2.27, 7.42, 5.37], [10.54, 3.95, 1.47], [2.33, 0.5, 10.4], [5.01, 8.52, 4.52], [2.26, 4.65, 6.22], [2.31, 10.12, 3.97], [5.92, 8.06, 1.74], [3.2, 10.42, 7.73], [8.06, 9.04, 4.42], [9.96, 7.36, 7.7], [10.43, 7.88, 4.76], [7.36, 1.04, 5.2], [4.77, 5.66, 5.38], [9.92, 5.7, 3.31], [2.48, 1.9, 2.49], [5.07, 3.09, 4.52], [7.56, 6.09, 8.11], [1.58, 6.47, 8.29], [3.87, 8.37, 9.79], [6.78, 5.84, 3.35], [3.82, 9.98, 1.48], [5.82, 10.47, 3.24], [7.76, 10.26, 0.99], [0.97, 9.39, 1.85], [8.04, 4.28, 1.05], [10.34, 4.91, 6.27], [8.35, 1.87, 10.35], [9.09, 9.65, 7.01], [6.83, 8.73, 9.16], [4.38, 5.36, 1.33], [0.13, 2.91, 4.25], [1.36, 2.4, 8.05], [4.84, 0.36, 5.77], [2.26, 4.8, 3.09], [6.17, 3.76, 9.62], [10.34, 1.15, 1.27], [6.41, 9.14, 6.75], [4.98, 0.49, 9.43], [7.11, 1.49, 7.93], [1.14, 8.99, 9.25], [5.72, 1.74, 1.16], [10.03, 0.41, 4.1], [9.35, 8.74, 10.23], [2.39, 2.04, 5.37], [0.91, 10.08, 6.32]], "Sn": [[0.16, 7.27, 9.6], [8.55, 7.15, 3.9], [7.5, 8.31, 0.45], [5.93, 1.99, 6.22], [2.97, 1.56, 8.76], [0.87, 3.09, 6.25], [0.93, 0.57, 2.8], [7.79, 4.93, 9.75], [6.42, 1.82, 9.82], [5.04, 9.4, 8.29], [2.34, 9.11, 0.36], [7.94, 8.02, 7.45], [4.16, 4.47, 6.9], [8.32, 4.79, 6.65], [0.8, 6.58, 6.39], [2.79, 0.14, 5.77], [3.74, 1.3, 1.07]], "Zn": [[4.49, 4.44, 10.28], [3.22, 3.16, 3.91], [1.57, 8.29, 3.67]]}}, "density": {"method": "The volume that VASP's r²SCAN+rVV10 gave after the learned potential's quench.", "known_error": "It was 4% from the measured density (root mean square) in 45 oxide glasses and dense films.", "g_per_cm3": 5.97}, "thermal_conductivity": {"method": "Calculated by the harmonic theory of Allen and Feldman, in r²SCAN+rVV10 without spin, by our plane-wave PAW DFT code. That relaxed the cell's atoms again at its volume, to 0.003 eV/Å, and found its force constants by perturbation theory, at 500 eV and Γ. They were interpolated to 4×4×4 wavevectors, with the long-ranged forces of the Born charges. A mode's diffusivity sums its couplings to the others by the heat flux, and we gave that sum's delta function a Gaussian's standard deviation of 1.1 meV, which is four spacings of the lower half of the modes. The modes have Bose–Einstein statistics, and the structure is frozen at every temperature. Anharmonicity, the long free paths of sound waves, any electrons' heat and a film's interfaces are left out.", "known_error": "It usually reads low, and it failed its check on films. For about 55 bulk oxide glasses at room temperature, it gave a median 0.8 of the measured value, and 0.65 to 1.1 for eight in ten. About a quarter of those were measured as diffusivities, which we multiplied by our own heat capacities. For 19 oxide and nitride films the median was 0.8 too, but that range was 0.5 to 1.6, and it predicted the changes between one laboratory's films no better than assuming none. In–Zn and In–Ga–Zn oxides read 0.45 to 0.75, and no oxide of Hf or Zr could be checked. Other temperatures are nearly unchecked, and the cold values can be much lower still, as Si₃N₄'s was at 100 K.", "at_300_k_w_per_m_k": 0.822, "along_x_y_and_z_at_300_k_w_per_m_k": [0.807, 0.825, 0.833], "by_temperature_w_per_m_k": {"100 K": 0.443, "150 K": 0.594, "200 K": 0.697, "250 K": 0.77, "300 K": 0.822, "400 K": 0.886, "500 K": 0.922, "600 K": 0.943}}, "dielectric_response": {"method": "Perturbation theory in r²SCAN+rVV10 by our DFT code, on a shifted 2×2×2 mesh, with the ions' part from the harmonic modes at Γ. One soft mode can dominate that part in a cell.", "known_error": "These weren't themselves checked against measurements. In 356 oxide cells both constants were a median 2% above those of a method in VASP, whose static constant erred by about 25% against measured oxides. That one was 1.6 to 1.8 times too high for five of nine films with much La or Zr, and only 0.4 to 0.6 of the four highest measured constants, those of Nb₂O₅, SrTa₂O₆, LaLuO₃ and a bismuth borate.", "electronic_dielectric_constant": 3.97, "static_dielectric_constant": 13.0, "mean_born_charges_e": {"Ga": 3.04, "O": -2.03, "Sn": 4.02, "Zn": 2.23}}, "notes_on_the_results": {"remarks": ["1 of the 6 melts showed Bragg peaks at first, and ended amorphous only when cooled again, faster."]}, "run_times": ["r²SCAN+rVV10 relaxation, perturbation theory with a field and Allen–Feldman sums in our DFT code (97 atoms): 565 s on 16 vCPUs (AMD EPYC)."]}